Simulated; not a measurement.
{"formula": "RhPt2Ag", "space_group": "R-3m", "property": "magnetic ordering temperature, exchange couplings and magnons", "method": {"name": "r²SCAN linear response, with a classical Monte Carlo", "program": "The DFT code and UppASD 6.0.2"}, "notes": ["The spins are turned slightly, with all the electrons free to relax, and the energy is mapped on E = −Σ J e·e over pairs of unit vectors, so a positive J favours parallel spins.", "The Curie–Weiss temperature is much rougher than an ordering temperature, and can have the wrong sign where couplings compete.", "A coupling's neighbours are the number of such pairs that an atom of its first site has, on average.", "The values leave out spin–orbit coupling.", "The remaining notes are on the crystal's structure and ground state.", "The magnetic orders were compared without spin–orbit coupling, which is strong on Rh, and can change which is lowest.", "r²SCAN can give a metal moments that are too large, or that the real one lacks, and can choose the wrong order."], "caution": "Some of these results are doubtful; see the notes after them.", "values": {"curie_temperature_K": 246, "mean_field_temperature_K": 481, "curie_weiss_temperature_K": 430, "model_keeps_the_order": true, "magnon_bandwidth_meV": 653, "mean_spins_with_what_they_induce_μB": {"Rh": 1.03, "Pt": 0.27}, "chief_couplings": [{"pair": "Rh–Pt", "distance_Å": 2.74, "neighbours": 6, "J_meV": 11.5}, {"pair": "Rh–Pt", "distance_Å": 3.89, "neighbours": 6, "J_meV": -0.15}, {"pair": "Rh–Pt", "distance_Å": 4.77, "neighbours": 12, "J_meV": 1.5}, {"pair": "Rh–Pt", "distance_Å": 7.57, "neighbours": 12, "J_meV": 0.45}, {"pair": "Rh–Rh", "distance_Å": 2.76, "neighbours": 6, "J_meV": 20.7}, {"pair": "Rh–Rh", "distance_Å": 4.78, "neighbours": 6, "J_meV": 2.3}, {"pair": "Rh–Rh", "distance_Å": 5.52, "neighbours": 6, "J_meV": -7.2}, {"pair": "Rh–Rh", "distance_Å": 8.28, "neighbours": 6, "J_meV": -4.3}, {"pair": "Pt–Pt", "distance_Å": 2.76, "neighbours": 6, "J_meV": 4.0}]}, "structure": {"cell": {"a": 2.76, "c": 27.851}, "sites": [["Rh", "3a", 0, 0, 0], ["Pt", "6c", 0, 0, 0.2531], ["Ag", "3b", 0, 0, 0.5]], "relaxed_in": "r²SCAN", "starting_structure": "a calculated one from the Alexandria database"}, "ground_state": {"method": "r²SCAN", "program": "dft", "energy_above_hull_meV_per_atom": 50, "magnetic_order": "ferromagnetic"}, "notes_on_the_results": {"notes": ["In this calculation it is a metal. The couplings are from the second of two responses, since the first showed spins that the preliminary run lacked.", "All of one atom's couplings add up to: Rh +164, Pt +68.0 meV. The model fades them out between 12 and 24 Å, and each sum is of the faded ones, though the chief couplings are given whole.", "In the model this order is stable against every small turn, so no spiral, canting or other order lies lower.", "Moments this small change their size as they turn, which the model leaves out, so the temperatures may be wrong by a factor of two or more. Couplings that oppose this order cancel 36% of those that favour it. The Monte Carlo's figure is sensitive to errors in that share.", "The magnons are from linear spin-wave theory without anisotropy, and the stiffness D of ħω = Dq² is 517 meV Å², the geometric mean of three principal values that run from 430 to 740. That is an exchange stiffness A of 5.3 pJ/m. But the long waves depend too much on distant couplings for that to be given as a value. The higher magnons would be broadened by the electrons' spin flips. The model holds these small moments at a fixed size, so its magnons may be far off.", "The response is on a k-mesh of 1,568 points, with a smearing of 0.1 eV.", "A metal's distant couplings converge slowly. In our test on 142 metals of up to 16 atoms, by the force theorem, a k-mesh 1.5 times as fine, with the couplings faded out by 36 Å, changed the mean-field temperature by a median 1%. It changed those stiffnesses and magnon speeds that we would give as values by a median 3%, and one in ten by over 14%, and it reversed the order's stability against small turns in 9 of the metals.", "The remaining notes are on the crystal's structure and ground state.", "Spin–orbit coupling takes the ground state's largest spin moment from 0.72 to 0.43 μB."]}, "run_times": {"this_property": ["r²SCAN single point (4 atoms, 256 k-points, spin-polarised, light settings): 7 s on 4 vCPUs (AMD EPYC).", "r²SCAN single point with exchange couplings (4 atoms, 1,568 k-points, spin-polarised): 5.3 min on 16 vCPUs (AMD EPYC).", "r²SCAN single point with exchange couplings (4 atoms, 1,568 k-points, spin-polarised): 8.1 min on 4 vCPUs (Intel Xeon).", "UppASD, classical Heisenberg Monte Carlo temperature scan with the model's ground state and spin waves (3 spins and 4,263 couplings per cell, supercells of some thousands of spins): 13 min on 4 vCPUs (AMD EPYC).", "Together these used 2.8 vCPU-hours."]}}